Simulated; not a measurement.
{"material": "amorphous SiO₂/largely crystalline HfO₂ with an oxide layer of 75% Mo and 25% Pb", "family": "dipole layers between amorphous silica and largely crystalline hafnia", "design": {"dopant": "Mo", "codopant": "Pb", "share": 25}, "added_cations_1e14_per_cm2": {"Mo": 5.44, "Pb": 1.81}, "method": "Learned potentials made this structure. NEP89 quenched the two films, and PET-MAD relaxed them, and then, with every mass set to 25 u, melted the middle of the stack at 5000 K, held it at 3200 K for 4.5 ps, cooled it to 1400 K in 9 ps and then to 100 K, and relaxed it. r²SCAN at 500 eV (PAW, Γ point, dipole correction) then relaxed it for up to 12 steps, towards 0.12 eV/Å. Atoms tagged 0 stayed where the potentials put them, and those tagged 2 moved as one body. The undoped stacks' and crystalline oxides' values were calculated beforehand in the DFT code, with the same PAW files. A threshold shift is the vacuum step of a blank, which is the same stack with a layer of HfO₂, less this stack's.", "check_against_measurements": "This method missed its check: for six elements, differences between mean shifts were 0.32 V off, where 0.25 was allowed and predicting no change gives 0.44. That supports a large change's direction, and not its size. The other quantities are unchecked. No measured shift was compared for Mo. No measured shift was compared for Pb.", "limits": "There is no silicon channel, gate metal or fixed charge, and the layer was put at the interface by hand. The potentials have no explicit long-range electrostatics. PET-MAD's energies favour large dipoles more than r²SCAN's do, so it probably exaggerates differences between layers. The slab's free faces can set its gap. The melt's height is fixed by an assumed volume for each oxide, which the added thickness mostly repeats.", "note": "This is one small glass. Its step scatters from glass to glass by 0.6 to 1.2 V, depending on the layer, so only the mean of many is a prediction. A state's shares are as the DFT code divides it among the atoms, and another division would give other shares.", "zero_of_the_shifts": "The blank only adds HfO₂ to HfO₂, which should shift nothing, yet its vacuum step lies 0.26 ± 0.05 V from that of the stack with no layer, for an unknown cause. So the zero of these shifts is unsure by about that much, and those from the blank were mostly more negative than the measured ones.", "threshold_shift_of_all_cells_V": {"mean": -0.467, "standard_error": 0.072, "cells": 124, "mean_from_the_stack_with_no_layer": -0.209}, "r2SCAN": {"vacuum_step_hafnia_less_silica_eV": -0.308, "slab_gap_eV": 2.196, "highest_filled_state_shares": {"Si": 0.0, "O": 0.84, "Hf": 0.04, "Mo": 0.01, "Pb": 0.11}, "lowest_empty_state_shares": {"Si": 0.02, "O": 0.41, "Hf": 0.0, "Mo": 0.56, "Pb": 0.0}, "threshold_shift_V": -1.084, "largest_force_left_eV_per_angstrom": 0.09, "dopants": {"Mo": {"effective_coordination_number": 4.03, "oxygen_bond_angstrom": 1.789, "share_of_its_oxygens_on_Si": 0.08, "share_of_its_oxygens_on_Hf": 0.46}, "Pb": {"effective_coordination_number": 5.66, "oxygen_bond_angstrom": 2.539, "share_of_its_oxygens_on_Si": 0.0, "share_of_its_oxygens_on_Hf": 0.73}}, "Si_O_Si_bridges": 47, "oxygens_on_one_Si": 2, "O_O_bonds": 0}, "structure_from_the_learned_potentials": {"cell_angstrom": [10.5, 10.5, 30.0], "elements": "Si O O O O O O O O O Si Si O Si O O O O O Si O O Si Si Si O O Si O O O O O Si Si Si Si O O O Si O Si O O Si O Si O O O O O O O Si Si O O Si O Si Si O O Si O O O O O Si Hf Hf O Hf Hf O O O Hf O Hf O O O O O O O O O O O Hf Hf O O O O O O O O O O O Hf O O O Hf O Hf Hf O Hf O O Hf O Hf Hf O O Hf O O Hf O O Hf Hf O Hf O O O Hf O Hf O O Hf Mo O Mo O O O O O O O O O Mo O O O O Pb Mo O O Mo Pb O O Mo O O", "tags": "0100100000001111101000011001101000111101010101101010101100100110000111101112121222122222222111221122211212211212121112121222111221112121111212211111111111111111111111111111", "positions_angstrom": [[1.001, 0.464, 5.998], [0.76, 9.257, 9.744], [0.733, 9.462, 5.371], [10.414, 1.648, 5.657], [2.75, 9.005, 11.509], [9.079, 9.995, 8.335], [3.467, 5.588, 7.21], [7.79, 6.24, 5.01], [2.524, 7.428, 5.385], [0.857, 7.606, 7.323], [3.625, 1.691, 6.462], [9.263, 5.832, 5.593], [8.796, 1.466, 12.07], [4.016, 8.319, 10.768], [6.118, 2.024, 12.001], [7.698, 3.961, 11.956], [7.544, 6.589, 11.409], [1.061, 4.887, 7.56], [0.456, 10.269, 12.134], [0.24, 6.236, 7.953], [2.949, 3.075, 6.948], [9.174, 3.035, 7.69], [0.988, 7.881, 5.72], [8.271, 5.184, 11.083], [3.264, 5.138, 10.699], [4.939, 6.402, 5.062], [7.831, 2.153, 5.632], [10.322, 1.178, 11.607], [0.333, 6.358, 9.545], [4.55, 7.909, 7.142], [4.632, 1.621, 9.959], [6.599, 3.22, 7.69], [0.977, 0.293, 7.604], [2.572, 4.368, 7.823], [7.606, 2.414, 11.504], [0.054, 10.443, 8.886], [0.554, 6.132, 11.136], [7.504, 9.002, 10.201], [10.41, 6.859, 5.0], [5.383, 8.206, 11.658], [3.802, 6.824, 6.177], [7.722, 2.319, 9.885], [9.294, 2.764, 6.066], [8.124, 4.79, 9.491], [5.089, 1.95, 5.794], [6.641, 7.729, 10.738], [2.911, 4.284, 9.37], [7.906, 3.385, 8.667], [1.866, 5.24, 11.53], [3.947, 0.714, 7.695], [3.572, 1.73, 12.354], [9.305, 6.053, 7.217], [10.441, 1.178, 9.976], [6.349, 5.993, 7.172], [3.592, 6.731, 10.448], [4.69, 2.426, 11.357], [7.565, 9.588, 8.666], [6.233, 4.165, 5.235], [0.589, 7.601, 11.807], [6.339, 5.727, 5.565], [6.504, 0.295, 8.44], [4.901, 0.364, 8.94], [1.135, 9.033, 11.31], [2.498, 0.951, 5.55], [7.126, 8.416, 7.647], [6.422, 2.822, 6.103], [9.533, 4.225, 5.34], [9.787, 5.291, 11.61], [5.9, 7.056, 9.45], [4.349, 4.055, 11.347], [4.42, 9.423, 9.585], [5.906, 7.376, 7.877], [3.5, 0.224, 19.651], [8.664, 2.696, 20.868], [7.491, 3.674, 16.992], [8.777, 7.011, 24.571], [5.288, 7.965, 20.858], [1.773, 8.266, 22.987], [8.349, 1.514, 18.811], [1.776, 0.291, 23.181], [3.526, 9.678, 23.47], [5.276, 8.266, 22.989], [3.428, 5.425, 19.694], [0.029, 5.862, 24.994], [3.526, 3.055, 24.942], [8.776, 5.539, 23.185], [0.026, 8.301, 24.943], [5.274, 3.015, 22.985], [7.022, 3.054, 24.941], [7.025, 8.304, 24.946], [3.527, 0.615, 24.995], [2.033, 9.139, 19.154], [3.467, 9.433, 21.327], [8.812, 9.428, 19.288], [3.526, 4.426, 23.47], [0.026, 9.676, 23.473], [4.839, 3.886, 18.996], [9.77, 6.877, 14.751], [0.027, 3.053, 24.94], [7.025, 0.614, 25.0], [1.776, 3.016, 22.985], [6.991, 6.965, 20.805], [3.584, 4.182, 21.304], [3.527, 5.864, 24.998], [10.025, 5.789, 17.438], [8.775, 8.266, 22.989], [5.278, 0.29, 23.181], [0.032, 5.11, 19.392], [1.526, 5.464, 15.488], [5.275, 5.54, 23.182], [1.632, 6.413, 19.727], [7.026, 9.677, 23.475], [1.73, 3.756, 19.188], [1.778, 7.011, 24.569], [5.305, 2.856, 20.816], [3.589, 6.85, 21.228], [7.002, 0.076, 19.478], [8.775, 0.29, 23.186], [1.656, 1.182, 19.492], [5.277, 1.762, 24.569], [4.892, 6.762, 19.139], [8.776, 1.762, 24.57], [5.276, 7.012, 24.571], [7.024, 5.865, 24.995], [5.328, 1.483, 19.066], [1.505, 2.064, 17.697], [3.385, 1.007, 17.661], [0.027, 0.614, 24.996], [1.777, 1.763, 24.568], [0.097, 8.944, 21.318], [3.58, 1.65, 21.052], [1.906, 8.072, 20.903], [7.025, 4.427, 23.47], [4.101, 6.392, 14.98], [0.027, 4.427, 23.47], [6.966, 1.539, 20.959], [0.145, 4.268, 21.314], [6.938, 4.075, 21.278], [1.582, 2.618, 20.958], [1.779, 5.541, 23.179], [8.699, 8.165, 20.889], [3.522, 8.305, 24.94], [8.775, 3.016, 22.987], [0.168, 9.318, 18.142], [2.236, 2.382, 13.435], [0.407, 0.445, 17.245], [8.694, 2.465, 17.228], [2.864, 3.853, 14.098], [2.927, 3.143, 16.716], [9.29, 8.467, 16.826], [6.855, 10.098, 17.391], [5.599, 1.729, 16.27], [10.334, 1.701, 21.167], [0.745, 2.37, 12.302], [6.995, 9.451, 21.272], [9.475, 6.68, 19.904], [0.294, 6.653, 16.08], [8.943, 3.898, 19.296], [1.216, 8.077, 16.78], [7.31, 9.109, 14.741], [5.183, 9.409, 19.362], [7.097, 5.543, 18.889], [4.648, 2.474, 17.411], [3.185, 5.828, 17.496], [4.971, 4.189, 16.305], [7.55, 8.8, 16.383], [4.342, 8.072, 17.347], [8.523, 1.4, 15.927], [6.55, 7.393, 16.859], [3.462, 5.1, 15.889], [1.937, 1.342, 14.715], [10.412, 3.142, 17.091]]}, "structure_after_r2SCAN": {"cell_angstrom": [10.5, 10.5, 30.0], "elements": "Si O O O O O O O O O Si Si O Si O O O O O Si O O Si Si Si O O Si O O O O O Si Si Si Si O O O Si O Si O O Si O Si O O O O O O O Si Si O O Si O Si Si O O Si O O O O O Si Hf Hf O Hf Hf O O O Hf O Hf O O O O O O O O O O O Hf Hf O O O O O O O O O O O Hf O O O Hf O Hf Hf O Hf O O Hf O Hf Hf O O Hf O O Hf O O Hf Hf O Hf O O O Hf O Hf O O Hf Mo O Mo O O O O O O O O O Mo O O O O Pb Mo O O Mo Pb O O Mo O O", "tags": "0100100000001111101000011001101000111101010101101010101100100110000111101112121222122222222111221122211212211212121112121222111221112121111212211111111111111111111111111111", "positions_angstrom": [[1.001, 0.464, 5.998], [0.778, 9.234, 9.726], [0.733, 9.462, 5.371], [10.414, 1.648, 5.657], [2.748, 9.024, 11.5], [9.079, 9.995, 8.335], [3.467, 5.588, 7.21], [7.79, 6.24, 5.01], [2.524, 7.428, 5.385], [0.857, 7.606, 7.323], [3.625, 1.691, 6.462], [9.263, 5.832, 5.593], [8.704, 1.354, 12.038], [4.018, 8.341, 10.762], [6.076, 2.036, 11.991], [7.733, 3.919, 11.959], [7.535, 6.563, 11.406], [1.061, 4.887, 7.56], [0.399, 10.226, 12.107], [0.24, 6.236, 7.953], [2.949, 3.075, 6.948], [9.174, 3.035, 7.69], [0.988, 7.881, 5.72], [8.275, 5.161, 11.096], [3.283, 5.172, 10.668], [4.939, 6.402, 5.062], [7.831, 2.153, 5.632], [10.231, 1.108, 11.567], [0.318, 6.368, 9.541], [4.55, 7.909, 7.142], [4.617, 1.655, 9.949], [6.599, 3.22, 7.69], [0.977, 0.293, 7.604], [2.572, 4.368, 7.823], [7.569, 2.382, 11.495], [0.056, 10.413, 8.876], [0.559, 6.12, 11.128], [7.504, 8.983, 10.194], [10.41, 6.859, 5.0], [5.377, 8.185, 11.649], [3.802, 6.824, 6.177], [7.706, 2.314, 9.874], [9.294, 2.764, 6.066], [8.127, 4.782, 9.496], [5.089, 1.95, 5.794], [6.64, 7.711, 10.74], [2.915, 4.282, 9.364], [7.906, 3.385, 8.667], [1.882, 5.242, 11.496], [3.947, 0.714, 7.695], [3.5, 1.903, 12.33], [9.305, 6.053, 7.217], [10.4, 1.141, 9.948], [6.349, 5.993, 7.172], [3.574, 6.767, 10.394], [4.669, 2.484, 11.344], [7.565, 9.588, 8.666], [6.233, 4.165, 5.235], [0.601, 7.584, 11.808], [6.339, 5.727, 5.565], [6.504, 0.295, 8.44], [4.905, 0.389, 8.948], [1.135, 9.015, 11.3], [2.498, 0.951, 5.55], [7.126, 8.416, 7.647], [6.422, 2.822, 6.103], [9.533, 4.225, 5.34], [9.794, 5.283, 11.609], [5.907, 7.042, 9.443], [4.409, 4.129, 11.298], [4.438, 9.447, 9.592], [5.906, 7.376, 7.877], [2.09, 0.362, 19.628], [7.224, 2.909, 20.788], [6.29, 4.016, 16.702], [7.365, 7.132, 24.515], [3.925, 8.091, 20.789], [0.361, 8.387, 22.93], [6.819, 1.781, 18.674], [0.364, 0.412, 23.125], [2.114, 9.799, 23.414], [3.864, 8.387, 22.932], [2.021, 5.578, 19.666], [-1.383, 5.983, 24.938], [2.114, 3.176, 24.885], [7.364, 5.66, 23.129], [-1.386, 8.422, 24.887], [3.862, 3.136, 22.929], [5.61, 3.175, 24.885], [5.613, 8.425, 24.89], [2.115, 0.736, 24.939], [0.634, 9.238, 19.078], [2.061, 9.564, 21.267], [7.43, 9.662, 19.234], [2.114, 4.548, 23.414], [-1.386, 9.797, 23.417], [3.44, 4.005, 18.968], [8.49, 6.913, 14.673], [-1.385, 3.174, 24.883], [5.613, 0.735, 24.944], [0.364, 3.137, 22.929], [5.639, 7.111, 20.643], [2.174, 4.319, 21.25], [2.115, 5.985, 24.941], [8.821, 5.812, 17.292], [7.363, 8.387, 22.932], [3.866, 0.411, 23.125], [-1.376, 5.289, 19.339], [0.303, 5.459, 15.223], [3.863, 5.662, 23.126], [0.235, 6.535, 19.74], [5.614, 9.798, 23.419], [0.299, 3.884, 19.128], [0.366, 7.132, 24.512], [3.899, 2.977, 20.814], [2.214, 6.996, 21.174], [5.614, 0.24, 19.401], [7.363, 0.411, 23.13], [0.252, 1.296, 19.462], [3.865, 1.882, 24.512], [3.481, 6.898, 19.06], [7.364, 1.883, 24.514], [3.864, 7.132, 24.515], [5.612, 5.986, 24.939], [3.888, 1.615, 19.067], [0.116, 2.173, 17.671], [1.997, 1.141, 17.621], [-1.385, 0.735, 24.939], [0.365, 1.884, 24.512], [-1.3, 9.089, 21.266], [2.154, 1.787, 21.024], [0.511, 8.214, 20.858], [5.613, 4.548, 23.414], [2.813, 6.595, 15.078], [-1.385, 4.548, 23.413], [5.579, 1.679, 20.906], [-1.289, 4.443, 21.246], [5.512, 4.214, 21.248], [0.153, 2.758, 20.902], [0.367, 5.662, 23.122], [7.315, 8.342, 20.8], [2.11, 8.426, 24.884], [7.363, 3.137, 22.93], [-1.232, 9.384, 18.043], [2.044, 2.386, 13.356], [-0.908, 0.508, 17.172], [7.277, 2.656, 17.07], [2.237, 3.934, 14.093], [1.55, 3.276, 16.662], [7.842, 8.617, 16.759], [5.437, 10.273, 17.323], [4.317, 1.98, 16.397], [8.885, 1.886, 21.052], [0.599, 2.352, 12.196], [5.597, 9.582, 21.2], [8.142, 6.987, 19.63], [-0.913, 6.64, 15.928], [7.494, 4.15, 19.222], [-0.166, 8.136, 16.642], [5.908, 9.35, 14.651], [3.789, 9.549, 19.301], [5.704, 5.761, 18.631], [3.233, 2.655, 17.468], [1.688, 5.96, 17.472], [3.655, 4.395, 16.472], [6.132, 8.993, 16.288], [2.907, 8.267, 17.308], [7.103, 1.558, 15.794], [5.126, 7.575, 16.73], [2.165, 5.249, 15.903], [1.806, 1.242, 14.55], [9.035, 3.188, 17.002]]}, "run_times": ["melt and quench of 2 cells with the learned potential PET-MAD, 64 runs (172 atoms): 2,298 to 9,386 s each on 4 vCPUs (AMD EPYC, Intel Xeon).", "r²SCAN relaxation, 128 runs (172 atoms): 112 to 1,208 s each on 16 vCPUs (AMD EPYC, Intel Xeon).", "HSE06 single point, 4 runs (172 atoms): 526 to 946 s each on 16 vCPUs (AMD EPYC, Intel Xeon)."]}